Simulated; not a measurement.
{"formula": "ZrRu2", "space_group": "Fd-3m", "property": "relaxed structure and formation energy", "method": {"name": "r²SCAN", "program": "dft", "known_error": "On alloys and other crystals with few anions or none in our tests, it missed measured formation enthalpies by 0.05 eV per atom and volumes by 1.5% on average. Its competing phases and elements may have used any of our builds. Put on one zero, their energies agreed within 0.13 meV per atom in nine of ten, but about one magnetic run in fifty ended in another state."}, "notes": ["A learned potential took the relaxation's first steps, and DFT finished it. No distortion of lower symmetry was looked for, except any that an order of spins or orbitals brings, so the crystal may be unstable against one.", "The hull is built from a list of measured and predicted phases of these elements, in the same method. Most of those were relaxed by a learned potential and then loosely by DFT, which in a few left the potential's cell as it was.", "In our tests the cohesive energies of 22 transition metals missed by 0.4 eV per atom on average, and a compound carries its elements' errors in proportion.", "The states at the Fermi level are averaged over about 0.1 eV.", "The formation energy is relative to ω-Zr (lower in r²SCAN than its usual form) and hcp Ru."], "caution": "Some of these results are doubtful; see the notes after them.", "values": {"formation_energy_eV_per_atom": -0.365, "energy_above_hull_meV_per_atom": 114, "cohesive_energy_eV_per_atom": 6.46, "band_gap_eV": 0.0, "states_at_fermi_level_per_eV_per_atom": 1.17, "unenhanced_sommerfeld_coefficient_mJ_per_K2_per_mol_of_atoms": 2.77, "density_g_per_cm3": 9.91, "volume_Å3_per_atom": 16.38, "magnetic_order": "antiferromagnetic", "kind_of_order_is_decided_in_this_method": false, "net_moment_μB_per_formula_unit": 0.0, "dimensions_of_bonding": 3, "is_polar": false, "nearest_neighbours_Å": {"Ru–Ru": 2.59, "Zr–Ru": 3.04}, "neighbours": {"Zr": "12 Ru at 3.04 Å and 4 Zr at 3.17 Å", "Ru": "6 Ru at 2.59 Å and 6 Zr at 3.04 Å [icosahedron]"}, "lowest_mixture_of_other_formulas": [{"formula": "ZrRu", "space_group": "Pm-3m", "share_of_atoms": 0.667, "formation_energy_eV_per_atom": -0.72, "structure_is_from": "the Materials Project"}, {"formula": "Ru", "share_of_atoms": 0.333}], "energy_above_that_mixture_meV_per_atom": 114}, "measured": ["Measured on Ru2Zr (C14, P63/mmc): band gap 0 eV (a metal, no gap).", "Measured on ZrRu2 (P63/mmc): volume 16.23 Å³/atom (diffraction)."], "structure": {"origin_choice": 2, "cell": {"a": 7.326}, "sites": [["Zr", "8a", 0.125, 0.125, 0.125], ["Ru", "16d", 0.5, 0.5, 0.5]], "relaxed_in": "r²SCAN", "before_relaxation": {"source": "a calculated one from the Open Quantum Materials Database", "space_group": "Fd-3m", "origin_choice": 2, "cell": {"a": 7.369}, "sites": [["Zr", "8a", 0.125, 0.125, 0.125], ["Ru", "16d", 0.5, 0.5, 0.5]]}}, "notes_on_the_results": {"notes": ["Another structure of this formula, a measured one (COD 1539261) in space group P6_3/mmc, lies 34 meV per atom below the crystal. That structure has a formation energy of −0.400 eV per atom and 16.3 Å³ per atom, and is listed with 12 atoms in its primitive cell. On its own mesh of k-points, that structure's gap is zero in r²SCAN.", "The relaxed crystal is itself among the listed phases, one built by analogy with a form of ZrFe₂.", "The magnetic order is undecided, since the lowest states are too close to rank with confidence. DFT often gives a metal weak moments that the real one lacks, so this one's may not be real.", "In its magnetic order, a distortion strains the crystal by up to 0.2%, which is averaged out in the structure that is given."]}, "run_times": {"relaxation_and_ground_state": ["The learned potential PET-MAD, first guess at the structure, which DFT may not use (6 atoms): 11 s on 4 vCPUs (AMD EPYC).", "r²SCAN single point, 11 runs: from 5 s (6 atoms, 432 k-points, light settings) to 1.8 min (12 atoms, 216 k-points, spin-polarised, light settings) on 4 vCPUs (Intel Xeon), summing to 6.2 min.", "r²SCAN single point (12 atoms, 512 k-points, spin-polarised): 21 s on 16 vCPUs (Intel Xeon).", "r²SCAN relaxation, 2 runs (6 atoms, 7×7×7 k-mesh, spin-polarised, 4 steps): 16 s each on 4 vCPUs (Intel Xeon).", "r²SCAN relaxation (12 atoms, 512 k-points, spin-polarised, 5 steps): 50 s on 16 vCPUs (Intel Xeon).", "r²SCAN single point with band energies (12 atoms, 512 k-points, bands at 150 k-points, spin-polarised): 46 s on 16 vCPUs (Intel Xeon).", "Together these used 59 vCPU-minutes."]}}